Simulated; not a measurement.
{"formula": "Nd3Ir", "space_group": "Pnma", "property": "magnetic ground state among collinear orders", "method": {"name": "r²SCAN", "program": "our DFT code", "known_error": "On metals with no moment on V to Ni or in an f shell in our tests, it told rightly whether a magnet has a net moment or is an antiferromagnet in 4 of 7, gave moments to 7 of 18 that have no magnetic order, and made weak magnets' moments several times too large. Its competing phases and elements may have used one too. Put on one zero, their energies agreed within 0.13 meV per atom in nine of ten, but about one magnetic run in fifty ended in another state."}, "notes": ["The moments are spins alone, and a site's is that within a sphere whose radius is about 0.4 of its atom's shortest bond.", "A label such as Nd1 counts that element's sites, in the structure's order.", "The values with spin–orbit coupling rest on a further run, with no atom moved and the spins started along c. All the others leave it out. That run, and the one without it on the same k-points, are VASP's in r²SCAN, since our DFT code can't add it with our PAW files that hold 4f electrons in the core. VASP's hold them there too.", "The polarisation is averaged over about 0.1 eV.", "Nd is calculated as trivalent, with its 4f electrons held in the core, so their moment and levels are left out. Its PAW file is pslibrary's, regenerated with an added f projector that was set by agreement with VASP.", "The ground state's values with spin–orbit coupling are our DFT code's without it, plus the changes that VASP finds in r²SCAN, since our DFT code can't add it with our PAW files that hold 4f electrons in the core."], "caution": "Some of these results are doubtful; see the notes after them.", "values": {"magnetic_order_without_4f_moments": "ferromagnetic", "kind_of_order_is_decided_in_this_method": false, "net_moment_without_4f_moments_μB_per_formula_unit": 0.36, "magnetisation_without_4f_moments_T": 0.035, "site_moments_without_4f_moments_μB": {"Nd1": 0.04, "Nd2": 0.03}, "spin_polarisation_at_fermi_level_percent_without_4f_moments": 7, "with_spin_orbit": {"net_spin_moment_without_4f_moments_μB_per_formula_unit": 0.2}, "without_it_on_the_same_k_points": {"net_spin_moment_without_4f_moments_μB_per_formula_unit": 0.37}, "list_of_orders": [{"order": "parallel spins", "energy_meV_per_magnetic_atom": 0}, {"order": "no moments", "energy_meV_per_magnetic_atom": 1.9}]}, "structure": {"cell": {"a": 7.347, "b": 9.898, "c": 6.578}, "sites": [["Nd", "4c", 0.0389, 0.25, 0.1435], ["Nd", "8d", 0.1706, 0.0665, 0.6757], ["Ir", "4c", 0.3804, 0.25, 0.9414]], "relaxed_in": "r²SCAN", "starting_structure": "a calculated one from the Materials Project"}, "ground_state": {"method": "r²SCAN", "program": "our DFT code", "energy_above_hull_meV_per_atom": 1}, "notes_on_the_results": {"notes": ["By their coarse meshes of k-points, the list's energies can be several meV off.", "Its only moments lie outside the 4f shells of Nd. The real crystal's order would be set by the 4f moments, which are left out.", "The magnetic order is undecided, since the lowest states are too close to rank with confidence. One of them has no moments, and the values are for another. DFT often gives a metal weak moments, outside its 4f shells, that the real one lacks, so this one's may not be real. In the real crystal, ordered 4f spins can induce such weak moments, and set their order.", "This is the lowest state found from nine collinear starts. The list's distances and energies, per Nd, are from rougher runs with fewer k-points, on the structure relaxed from parallel spins. With the full k-points, and relaxed only where that promised a gain, the best other state lies 1.4 meV per Nd higher. Most of the moment lies outside the spheres of the atoms that count as magnetic, so these energies aren't couplings between those atoms' spins."]}}